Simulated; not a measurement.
{"property": "core-level binding energies and their shifts (XPS)", "surface": "amorphous SiO₂ with 4.1 OH per nm²", "species": "HNEt2 (diethylamine), adsorbed whole. No atom of it is within bonding distance of the surface. It accepts 1 hydrogen bond.", "structure_from": "r²SCAN+rVV10 in our DFT code relaxed it, after a search with a learned potential. It's the lowest structure found in which the adsorbate stays whole, but the search also met a lower product of a reaction. In that functional it lies at -1.08 eV from the clean slab and the free adsorbate.", "series": ["Core levels after adsorption of the secondary amines on amorphous SiO₂ with 4.1 OH per nm², changing the alkyl groups", "Core levels after adsorption of HNEt2 on hydroxylated amorphous oxides, changing the oxide", "Core levels after adsorption of HNEt2 on hydroxylated SiO₂, changing its form and face", "Core levels after adsorption of HNEt2 on the metals, nitrides and oxides that meet in selective deposition, changing the surface"], "slab": "The slab was cut from a glass that the learned potential PET-MAD-S 1.6 quenched from the melt, and that r²SCAN+rVV10 relaxed to zero stress. Its lower part is held, and the cut bonds there are capped with H or OH. That potential chose which silanols to condense, and annealed the top, and r²SCAN+rVV10 then chose among several forms. Here its cell has 60 O, 29 Si, 23 H, 4 C and N in all, on 1.45 nm², which makes 0.69 of the added species per nm². This is one patch of 1.5 nm² of one glass, whose sites differ from each other and from other patches'. It has strained small rings, and hollows about 5 Å deep. The clean face is metastable, as a rearranged form of a slab of 101 atoms lies about 1.6 eV lower in r²SCAN+rVV10.", "definition": "A binding energy is the energy that takes one electron out of that atom's core shell, with the other electrons relaxed and the nuclei held, as in the main line of an X-ray photoelectron spectrum (XPS). It counts from the clean face's vacuum level, with the substrate's own lines held where they are on the clean face, as spectra are aligned in practice. A measured spectrum counts from the sample's Fermi level, and so lies several eV lower, so it's the distances between the lines here, the substrate's included, that compare with one. A shift is this line less the other, so that a positive one is a higher binding energy. Its initial-state part is the change in the depth of the shell's Kohn–Sham level without a hole, and its final-state part is the rest, which is negative where the hole is better screened. Satellites, multiplets and vibrations are left out.", "method": "Plane-wave PAW DFT in VASP 6.6.1, in r²SCAN, HSE06 and PBEsol, all on that one structure, with a cutoff of 450 eV, real-space projectors, Gaussian smearing of 0.05 eV, the Γ point, and the Coulomb kernel cut off across the vacuum. The PAW files are O, Si_GW, H, C and N_GW. Each energy is the difference of two self-consistent total energies, with and without the hole (ΔSCF). The hole is spherical and has no spin, and the rest of the core is frozen. The runs have no spin. The electron leaves the slab. Our own classical correction turns the thin slab, with a hole in every cell, into a thick solid with one hole. It treats the hole as a charge in a layered dielectric (after Komsa and Pasquarello, Phys. Rev. Lett. 110, 095505, 2013), whose permittivity is the slab's own answer to a field in r²SCAN. With a hole the bands' fillings are held, with few or no empty bands, so VASP's warnings of too few bands and of their order are expected. The energy is minimised until a step gains under 3 meV, or for at most 16 steps (twice, if those still gain over 30), in PBEsol from the ground state's orbitals, and then in each other functional from the last one's. That aims at the state which grows out of the ground state, though where the hole pulls an empty level down, electrons can drift into it. Charges are Bader's, from critic2, and count the hole's own. They're only a rough guide to a shift, since a hole makes its atom's basin swell, and the border between two atoms of one element moves easily. So a species' gain of Bader electrons overstates what the hole draws from the slab, most of all where its atom is bonded to the surface. A bond here is a distance within about 0.4 Å of the sum of two covalent radii.", "scale": "The calculation gives only differences, so each functional is made to match one measured line of each element, which no shift depends on: N 1s at 405.52 eV in NH3 gas (as given by Jana and Herbert, 2023); C 1s at 290.84 eV in CH4 gas (as given by Wang and Chong, 2025); O 1s at 539.9 eV in H2O gas (as given by Ozaki et al., 2016); Si 2p3/2 at 107.1 eV in SiH4 gas (our estimate from the 107.3 eV that Ozaki et al., 2016 give for Si 2p, which we take for the doublet's centre).", "known_errors": "Our lab check was on OH, water and small molecules on oxides, half of them on TiO₂. r²SCAN missed 14 measured shifts between two lines of one element in one sample by 0.30 eV on average, or 11% of their mean size (HSE06 by 0.31 eV and PBEsol by 0.29 eV), and by 1.1 at most, and had the right sign in 14 of the 14 of 0.2 eV or more. It missed 4 distances between lines of unlike elements by 0.34 eV on average, or 0.16% (HSE06 by 0.26 eV and PBEsol by 0.53 eV), and by 0.5 at most. That met our own marks. It had no case like this one, with such a species on this sort of substrate, so these values' errors may be larger. On the molecules by which we chose the PAW files, r²SCAN's shifts differed on average from those of all-electron PySCF, whose whole core relaxes, by 0.04 eV for N (1%; 8 molecules; 0.02 eV in the final-state part alone), 0.05 eV for C (1%; 10 molecules; 0.03 eV in the final-state part alone), 0.03 eV for O (2%; 8 molecules; 0.05 eV in the final-state part alone) and 0.18 eV for Si (7%; 6 molecules; 0.11 eV in the final-state part alone). In tests on a few insulators and semiconductors, a line moved by 0.03 eV on average and 0.16 at most with the holes twice as far apart, at the same coverage (21 holes, in PBEsol); by 0.03 eV on average and 0.10 at most with a thicker slab (9 holes, in PBEsol); by 0.01 eV on average and 0.08 at most with a finer k-mesh (15 holes, in PBEsol); by 0.03 eV on average and 0.13 at most with a cutoff of 600 eV and exact projectors (9 holes, in r²SCAN). Between our thin slabs of one compound, the distance of the substrate's own lines from each other varies by up to about 0.4 eV (0.7 in SrTiO₃). No shift of a surface species from a free molecule was checked against measurements, and such a one also has the error of the face's vacuum level. The lines are for this coverage, and include the field of the species in the other cells. In three PBEsol tests outside metals, a quarter of the coverage moved a line by 0.14 to 0.37 eV, or 14 to 27% of the species' change to the vacuum level. A line also depends on its structure: bonds 0.02 Å shorter moved one molecule's Hf 4f by 0.22 eV.", "substrate": {"about": "Its own lines are of a hole on one atom near the clean slab's middle, which is only 5 Å under its outermost atoms, moved by their initial-state shifts to the mean of that element's atoms there.", "binding_energy_eV": {"Si 2p3/2": {"r²SCAN": 108.86, "HSE06": 108.91, "PBEsol": 108.59}, "O 1s": {"r²SCAN": 538.2, "HSE06": 538.17, "PBEsol": 538.16}}, "standard_deviation_of_those_atoms'_levels_in_r²SCAN_eV": {"Si": 0.18, "O": 0.16}, "electronic_permittivity_in_the_slab's_middle_in_r²SCAN": 2.3, "change_of_the_vacuum_level_from_the_clean_face's_in_r²SCAN_eV": -0.26}, "lines": [{"line": "N 1s", "atom": "N1", "which_is": "N in HNEt2 (which has no bond to the surface), bonded to H and 2 C", "atoms_like_it_with_itself": 1, "bond_lengths_ang": {"H": [1.02], "C": [1.48, 1.48]}, "hydrogen_bonds": ["accepted from O, 1.52 Å from the H"], "height_over_the_clean_face's_outermost_heavy_atom_ang": -0.1, "binding_energy_eV": {"r²SCAN": 405.09, "HSE06": 405.12, "PBEsol": 405.15}, "shifts": [{"from": "free HNEt2's N bonded to H and 2 C", "eV": {"r²SCAN": 0.65, "HSE06": 0.65, "PBEsol": 0.61}, "initial-state_part_in_r²SCAN_eV": 1.59, "final-state_part_in_r²SCAN_eV": -0.94}], "in_r²SCAN": {"bader_charge_without_and_with_the_hole_e": [-1.16, -1.15], "species'_gain_of_bader_electrons_with_the_hole": 0.13, "correction_for_the_hole's_images_already_included_eV": 2.36}}, {"line": "C 1s", "atom": "C2", "which_is": "C in HNEt2 (which has no bond to the surface), bonded to 2 H, N and C", "atoms_like_it_with_itself": 2, "bond_lengths_ang": {"H": [1.09, 1.09], "N": [1.48], "C": [1.52]}, "height_over_the_clean_face's_outermost_heavy_atom_ang": -0.5, "binding_energy_eV": {"r²SCAN": 291.13, "HSE06": 291.16, "PBEsol": 291.11}, "shifts": [{"from": "free HNEt2's C bonded to 2 H, N and C", "eV": {"r²SCAN": -0.12, "HSE06": -0.11, "PBEsol": -0.18}, "initial-state_part_in_r²SCAN_eV": 0.7, "final-state_part_in_r²SCAN_eV": -0.82}], "in_r²SCAN": {"bader_charge_without_and_with_the_hole_e": [0.37, -0.74], "species'_gain_of_bader_electrons_with_the_hole": 0.08, "range_of_the_like_atoms'_initial-state_shifts_from_this_one_eV": [0.0, 0.15], "correction_for_the_hole's_images_already_included_eV": 2.32}}, {"line": "C 1s", "atom": "C3", "which_is": "C in HNEt2 (which has no bond to the surface), bonded to 3 H and C", "atoms_like_it_with_itself": 2, "bond_lengths_ang": {"H": [1.09, 1.09, 1.09], "C": [1.52]}, "height_over_the_clean_face's_outermost_heavy_atom_ang": -0.8, "binding_energy_eV": {"r²SCAN": 290.08, "HSE06": 290.09, "PBEsol": 290.05}, "shifts": [{"from": "free HNEt2's C bonded to 3 H and C", "eV": {"r²SCAN": -0.46, "HSE06": -0.46, "PBEsol": -0.52}, "initial-state_part_in_r²SCAN_eV": 0.41, "final-state_part_in_r²SCAN_eV": -0.87}], "in_r²SCAN": {"bader_charge_without_and_with_the_hole_e": [0.04, -1.11], "species'_gain_of_bader_electrons_with_the_hole": 0.07, "range_of_the_like_atoms'_initial-state_shifts_from_this_one_eV": [0.0, 0.18], "correction_for_the_hole's_images_already_included_eV": 2.28}}], "agreement_of_the_functionals": {"shifts_whose_sign_they_agree_on": 3, "shifts_whose_sign_they_disagree_on": 0, "their_mean_span": "0.06 eV, or 14% of the shifts' mean size"}, "structure": {"about": "In Å, with z along the outward normal. The atoms with lines are numbered, and the rest of the species and the slab's nearest atoms follow.", "cell_ang": [[12.048, 0.0, 0.0], [-0.184, 12.041, 0.0], [0.0, 0.0, 23.0]], "atoms": ["N1 0.00 0.00 0.00", "C2 0.11 -1.43 -0.38", "C3 1.53 -1.88 -0.69", "C 0.50 0.29 1.36", "C 0.57 1.79 1.59", "H 1.93 -1.32 -1.54", "H 2.20 -1.75 0.15", "H 1.54 -2.93 -0.96", "H -0.54 -1.59 -1.24", "H -0.32 -2.01 0.44", "H 0.56 0.54 -0.66", "H 1.48 -0.16 1.52", "H -0.20 -0.17 2.06", "H 0.93 2.00 2.60", "H 1.26 2.26 0.89", "H -0.41 2.26 1.47", "H -1.44 0.47 -0.14", "O -2.42 0.87 -0.29", "O -1.49 3.37 -0.68", "O 1.14 7.17 -2.80", "O -2.60 8.48 -0.29", "O 0.17 14.76 -2.34", "O -0.12 12.18 -3.41", "O 0.17 9.52 -3.85", "O -3.10 9.41 -2.65", "Si -0.64 13.74 -3.34", "H -2.76 7.92 0.47", "O 4.43 8.31 -1.10", "Si -0.49 10.92 -4.39", "O 2.95 6.24 -1.13", "Si -2.46 2.16 -1.24", "Si 0.22 7.89 -3.93", "O 5.51 10.35 0.12", "Si 1.76 5.83 -2.11", "O -2.15 13.81 -2.77", "O 0.68 5.05 -1.18", "O -2.11 10.87 -4.51", "Si -3.54 8.27 -1.60", "Si -0.44 4.02 -1.72"]}, "run_times": ["the ground state of a slab in VASP, in PBEsol and then r²SCAN and then HSE06, with its answer to a field (117 atoms): 1,815 s on 16 vCPUs (Intel Xeon).", "a core hole of a slab in VASP, in PBEsol and then r²SCAN and then HSE06, 3 runs (117 atoms): 422 to 664 s each on 16 vCPUs (AMD EPYC, Intel Xeon)."]}